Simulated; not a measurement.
{"formula": "ZrTi2Se6", "space_group": "C2/m", "property": "orbital make-up of the electronic states", "method": {"name": "r²SCAN+rVV10, with Löwdin's projections of the states", "program": "our DFT code", "known_error": "In our tests on 61 crystals, our DFT code and VASP agreed within 0.05 eV on a centre and 1 point on a share nine times in ten, but another choice of orbitals often changes a share by 10 to 60% of itself, and typically moves a centre by 0.1 eV, or by 0.3 for an early metal's d and 0.7 for a metal's p."}, "notes": ["Our DFT code projects the states on free atoms' orbitals, made orthogonal by Löwdin's method, and our own script averages over energy, so counts and shares are approximate.", "A shell's centre is the mean energy of the middle 80% of its filled states, over all its element's atoms, and its marks are the means around their 10% and 90% points. Its count includes its share of the bonds, so a formally empty shell has one too.", "Energies are from the Fermi level, and states are counted down to −17 eV. A shell may have gaps between its marks, so its centre is a mean and needn't be a level. Weight in a distant band can pull a mark far out, and the centre too.", "Densities of states are of both spins, and are converged to about 5%, except beside narrow peaks and in dips. Those at the Fermi level are averaged over about 0.1 eV, so beside a steep edge they take in its tail.", "The rest of the states lies in shells that aren't named, such as most elements' outer s, or in no orbital, as between the atoms. Most metals' empty p shells aren't projected on, so their neighbours' counts and shares take in part of that weight.", "These states are calculated without spin–orbit coupling, which would split Se 4p."], "caution": "The crystal's structure or ground state is in some doubt; see the notes after the results.", "values": {"filled_shells": {"Zr 4d": {"electrons_per_atom": 2.7, "centre_eV": null, "lower_mark_eV": null, "upper_mark_eV": -1.7}, "Ti 3d": {"electrons_per_atom": 2.6, "centre_eV": -2.99, "lower_mark_eV": null, "upper_mark_eV": -1.5}, "Se 4p": {"electrons_per_atom": 4.5, "centre_eV": -2.88, "lower_mark_eV": -4.5, "upper_mark_eV": -1.2}}, "states_at_the_fermi_level_per_eV_per_atom": 0.074, "mean_states_per_eV_per_atom_in_ranges_from_the_fermi_level": {"−1.5 to 0 eV": 0.37, "−0.3 to 0 eV": 0.063, "0 to 0.3 eV": 0.24, "0 to 1.5 eV": 0.84}, "shares_at_the_fermi_level_percent": {"Ti 3d": 52, "Se 4p": 31, "Zr 4d": 13, "the rest": 4}, "states_at_the_fermi_level_per_eV_per_atom_of_its_element": {"Zr 4d": 0.084, "Ti 3d": 0.17, "Se 4p": 0.035}}, "structure": {"cell": {"a": 16.308, "b": 3.635, "c": 7.598, "beta": 106.52}, "sites": [["Zr", "2a", 0, 0, 0], ["Ti", "4i", 0.3304, 0, 0.6641], ["Se", "4i", 0.1712, 0, 0.0975], ["Se", "4i", 0.1686, 0, 0.5739], ["Se", "4i", 0.4953, 0, 0.7409]], "relaxed_in": "r²SCAN+rVV10", "starting_structure": "a calculated one from the Alexandria database"}, "ground_state": {"method": "r²SCAN+rVV10", "program": "our DFT code", "energy_above_hull_meV_per_atom": 26, "magnetic_order": "none"}, "repeats": [{"of": "the analysis of the shells", "report": ["Where the record gives no value, any figure that this repeat has for it isn't a value either.", "Our own script projected VASP's r²SCAN+rVV10 states of our DFT code's structure on free atoms' orbitals, made orthogonal by Löwdin's method, so counts and shares are approximate.", "Filled states per atom, of the shells that this analysis covers, with their centre, and in brackets their mean energies around the 10% and the 90% mark: Zr 4d, 2.7 electrons at −3.47 eV (−9.66 to −1.73); Ti 3d, 2.6 electrons at −2.99 eV (−6.92 to −1.54); Se 4p, 4.5 electrons at −2.88 eV (−4.52 to −1.23).", "Energies are from the Fermi level, and states are counted down to −17 eV. A shell may have gaps between its marks, and a little weight in a distant band can pull either one far out."]}, {"of": "the analysis of the Fermi level", "report": ["Where the record gives no value, any figure that this repeat has for it isn't a value either.", "Our own script projected VASP's r²SCAN+rVV10 states of our DFT code's structure on free atoms' orbitals, made orthogonal by Löwdin's method, so counts and shares are approximate.", "States at the Fermi level, per eV and per atom of each element: Zr 4d 0.087, Ti 3d 0.179 and Se 4p 0.035. So the states there are 13% Zr 4d, 52% Ti 3d, 31% Se 4p and 4% in other orbitals.", "All the states, of both spins, per eV and atom: 0.076 at the Fermi level. Below it they average 0.061 over 0.3 eV and 0.367 over 1.5 eV, and above it 0.244 and 0.843.", "Within 1.5 eV of the Fermi level, and averaged over about 0.1 eV, that density is highest (1.77) at +1.35 eV. It is lowest (0.051) at −0.05 eV."]}], "notes_on_the_results": {"notes": ["Part of Zr 4d lies far down, among the s bands, which pull its lower mark down to −9.7 eV, and can pull its centre too, which comes out at −3.48 eV, so neither is given as a value.", "Part of Ti 3d lies far down, among the s bands, which pull its lower mark down to −7.0 eV, so that isn't given as a value.", "Within 1.5 eV of the Fermi level the density of states, per eV and atom and averaged over about 0.1 eV, is highest (1.76) at +1.35 eV. Within 1.5 eV of the Fermi level it is lowest (0.053) at −0.10 eV.", "The remaining notes are on the crystal's structure and ground state.", "The ground state's bands, in r²SCAN+rVV10, touch or overlap only slightly, and that functional can close a real gap."]}, "run_times": {"this_property": ["Our DFT code, r²SCAN+rVV10 single point with density of states (9 atoms, 500 k-points, 3,249-point k-mesh for the density of states): 71 s on 16 vCPUs (AMD EPYC)."]}}